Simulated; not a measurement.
{"formula": "Mg2Sn", "space_group": "Fm-3m", "property": "Mössbauer parameters", "of": {"nucleus": "119Sn"}, "method": {"name": "r²SCAN", "program": "dft", "known_error": "In our tests its isomer shifts missed 27 measured ones by 0.12 mm/s on average, and its splittings were typically a quarter off, and too large for tin(II)."}, "notes": ["The parameters are for atoms at rest.", "The isomer shift is against CaSnO₃ or SnO₂, from the density at the nucleus by a straight line that is fitted to measured shifts. How well it ranks similar crystals hasn't been tested.", "The values leave out spin–orbit coupling.", "The remaining notes are on the crystal's structure and ground state.", "With spin–orbit coupling a gap in r²SCAN is usually too narrow, so it needn't be nearer the real one than the gap without."], "caution": "The crystal's structure or ground state is in some doubt; see the notes after the results.", "values": {"sites": {"Sn": {"isomer_shift_mm_per_s": 1.71, "quadrupole_splitting_mm_per_s": 0}}}, "structure": {"cell": {"a": 6.761}, "sites": [["Mg", "8c", 0.25, 0.25, 0.25], ["Sn", "4a", 0, 0, 0]], "relaxed_in": "r²SCAN", "starting_structure": "a measured one from the Crystallography Open Database"}, "measured": ["The measured isomer shift of its Sn atoms is 1.847 mm/s, against BaSnO₃, at room temperature, by Mössbauer spectroscopy, on a powder (Nacimiento et al., Nanomaterials, 2018)."], "ground_state": {"method": "r²SCAN", "program": "dft", "energy_above_hull_meV_per_atom": 0, "magnetic_order": "none"}, "notes_on_the_results": {"notes": ["By Löwdin's projections, Sn's valence shell holds 1.69 s and 4.70 p electrons. These counts move charge from anions to cations, so they compare only between sites with like neighbours, and to about 0.03 electron. In a few test crystals an s electron was worth about +3.6 mm/s of shift, and a p electron −0.4.", "The remaining notes are on the crystal's structure and ground state.", "In r²SCAN, a gap as narrow as this crystal's is often half the real one, or less."]}, "run_times": {"this_property": ["r²SCAN single point with electric field gradients (3 atoms, 8×8×8 k-mesh): 4 s on 4 vCPUs (AMD EPYC).", "r²SCAN single point (3 atoms, 8×8×8 k-mesh): 3 s on 4 vCPUs (Intel Xeon).", "Together these used 28 vCPU-seconds."]}}